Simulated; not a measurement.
{"material": "amorphous SiO₂/largely crystalline HfO₂ with an oxide layer of 75% Al and 25% B", "family": "dipole layers between amorphous silica and largely crystalline hafnia", "design": {"dopant": "Al", "codopant": "B", "share": 25}, "added_cations_1e14_per_cm2": {"Al": 5.44, "B": 1.81}, "method": "Learned potentials made this structure. NEP89 quenched the two films, and PET-MAD relaxed them, and then, with every mass set to 25 u, melted the middle of the stack at 5000 K, held it at 3200 K for 4.5 ps, cooled it to 1400 K in 9 ps and then to 100 K, and relaxed it. r²SCAN at 500 eV (PAW, Γ point, dipole correction) then relaxed it for up to 12 steps, towards 0.12 eV/Å. Atoms tagged 0 stayed where the potentials put them, and those tagged 2 moved as one body. The undoped stacks' and crystalline oxides' values were calculated beforehand in the DFT code, with the same PAW files. A threshold shift is the vacuum step of a blank, which is the same stack with a layer of HfO₂, less this stack's.", "check_against_measurements": "This method missed its check: for six elements, differences between mean shifts were 0.32 V off, where 0.25 was allowed and predicting no change gives 0.44. That supports a large change's direction, and not its size. The other quantities are unchecked. Measured with Al alone, in other stacks: +40 mV for each 10¹⁴/cm² (Suarez-Segovia et al., IEEE Electron Device Letters), and +0.12 V for 0.56 nm of its oxide (Zheng et al., IEEE Transactions on Electron Devices, 2022). No measured shift was compared for B.", "limits": "There is no silicon channel, gate metal or fixed charge, and the layer was put at the interface by hand. The potentials have no explicit long-range electrostatics. PET-MAD's energies favour large dipoles more than r²SCAN's do, so it probably exaggerates differences between layers. The slab's free faces can set its gap. The melt's height is fixed by an assumed volume for each oxide, which the added thickness mostly repeats.", "note": "This is one small glass. Its step scatters from glass to glass by 0.6 to 1.2 V, depending on the layer, so only the mean of many is a prediction. A state's shares are as the DFT code divides it among the atoms, and another division would give other shares.", "zero_of_the_shifts": "The blank only adds HfO₂ to HfO₂, which should shift nothing, yet its vacuum step lies 0.26 ± 0.05 V from that of the stack with no layer, for an unknown cause. So the zero of these shifts is unsure by about that much, and those from the blank were mostly more negative than the measured ones.", "threshold_shift_of_all_cells_V": {"mean": 0.13, "standard_error": 0.077, "cells": 128, "mean_from_the_stack_with_no_layer": 0.394}, "r2SCAN": {"vacuum_step_hafnia_less_silica_eV": -0.935, "slab_gap_eV": 4.191, "highest_filled_state_shares": {"O": 0.95, "Si": 0.0, "Hf": 0.03, "Al": 0.01, "B": 0.01}, "lowest_empty_state_shares": {"O": 0.42, "Si": 0.0, "Hf": 0.58, "Al": 0.0, "B": 0.0}, "threshold_shift_V": -0.295, "largest_force_left_eV_per_angstrom": 0.114, "dopants": {"Al": {"effective_coordination_number": 4.16, "oxygen_bond_angstrom": 1.795, "share_of_its_oxygens_on_Si": 0.16, "share_of_its_oxygens_on_Hf": 0.68}, "B": {"effective_coordination_number": 2.99, "oxygen_bond_angstrom": 1.383, "share_of_its_oxygens_on_Si": 0.0, "share_of_its_oxygens_on_Hf": 0.67}}, "Si_O_Si_bridges": 46, "oxygens_on_one_Si": 4, "O_O_bonds": 0}, "structure_from_the_learned_potentials": {"cell_angstrom": [10.5, 10.5, 29.0], "elements": "O Si O O Si Si O O O O O Si O Si O Si O O Si O O O O Si Si O Si O Si O Si O O O Si Si O O Si O O O Si O Si O Si Si Si O O O Si Si O O O Si O O O O O O O Si O O O O O O O O O Hf Hf O O O O O O O O Hf O O O O O O O Hf O O O O O O Hf Hf O O O O Hf O Hf Hf O O O Hf Hf O O O O Hf O O O Hf O Hf O O O Hf Hf Hf O Hf O Hf O Hf Hf Hf Hf O O Hf O Al O B O O Al O Al O O O Al O B Al O O Al O", "tags": "10000011001001100010110110111100101010111001000100110000111000100000101021221112222212211222121221111221111112211112122111212222222222111122111111111111111111111111", "positions_angstrom": [[8.341, 9.379, 9.914], [5.124, 1.172, 6.474], [5.323, 3.706, 8.812], [8.865, 1.651, 6.176], [7.66, 2.62, 6.695], [10.136, 1.412, 7.146], [7.963, 1.212, 12.781], [3.871, 0.296, 10.666], [8.237, 4.099, 6.443], [4.528, 6.225, 8.818], [10.302, 8.483, 12.572], [8.641, 9.618, 8.303], [7.549, 8.554, 5.452], [4.696, 1.388, 11.491], [3.633, 2.548, 11.858], [0.167, 6.698, 8.838], [8.772, 8.165, 7.601], [3.753, 8.69, 9.278], [2.878, 9.984, 9.691], [9.89, 0.076, 8.025], [10.123, 4.253, 10.474], [5.348, 0.902, 12.869], [0.75, 8.021, 8.041], [9.798, 7.11, 11.731], [0.991, 9.762, 12.169], [2.434, 0.303, 8.337], [7.384, 8.444, 10.894], [8.25, 7.132, 11.348], [2.492, 3.393, 11.112], [3.229, 4.434, 10.157], [5.025, 7.752, 8.862], [9.002, 6.321, 5.633], [5.958, 1.861, 10.56], [10.246, 2.674, 8.175], [9.374, 1.639, 12.16], [6.013, 2.256, 9.008], [0.047, 0.55, 12.385], [3.163, 4.462, 7.414], [10.407, 2.789, 9.781], [1.618, 4.195, 12.219], [6.978, 9.022, 12.345], [3.552, 1.296, 6.093], [1.809, 5.321, 7.112], [2.085, 9.687, 13.32], [9.44, 5.14, 6.661], [1.423, 5.681, 8.665], [2.34, 0.419, 6.727], [0.014, 4.344, 12.073], [8.935, 7.883, 5.993], [7.305, 10.165, 7.579], [1.574, 9.627, 10.659], [9.792, 3.092, 12.802], [4.047, 4.688, 8.806], [1.264, 8.144, 6.492], [5.156, 1.198, 8.111], [0.493, 4.634, 6.392], [6.141, 7.954, 10.008], [6.676, 1.188, 13.76], [9.346, 1.809, 10.535], [9.471, 5.82, 8.139], [0.996, 1.225, 6.322], [10.416, 8.448, 5.588], [10.082, 5.801, 12.638], [2.024, 6.709, 6.246], [6.22, 2.295, 5.983], [6.49, 9.203, 6.531], [7.465, 2.416, 8.299], [5.609, 8.139, 7.386], [0.108, 7.14, 10.364], [2.268, 9.375, 6.205], [1.45, 2.457, 10.245], [5.518, 10.246, 5.796], [4.393, 5.045, 23.498], [3.007, 4.122, 19.099], [6.877, 10.294, 21.731], [8.352, 3.294, 23.118], [9.975, 6.83, 19.281], [6.674, 3.394, 18.174], [1.536, 6.754, 18.433], [1.627, 3.291, 21.732], [4.395, 8.543, 23.495], [6.874, 3.295, 21.735], [9.6, 3.302, 21.53], [4.395, 1.544, 23.495], [1.563, 9.248, 17.239], [5.762, 5.045, 22.025], [4.353, 10.296, 21.538], [9.898, 6.919, 17.137], [4.605, 2.479, 17.08], [1.628, 6.791, 21.734], [1.953, 1.539, 23.545], [9.647, 1.546, 23.484], [6.726, 10.409, 18.35], [0.514, 5.041, 22.017], [1.079, 1.612, 19.774], [7.207, 8.545, 23.546], [1.952, 5.038, 23.547], [8.026, 1.574, 20.17], [5.735, 8.45, 19.982], [5.233, 1.528, 19.921], [1.3, 10.196, 19.002], [0.517, 8.54, 22.015], [4.349, 6.796, 21.54], [5.868, 4.924, 19.978], [8.34, 5.55, 19.373], [8.293, 7.691, 14.742], [6.402, 3.681, 16.203], [3.928, 0.48, 15.798], [4.734, 6.992, 16.464], [0.518, 1.54, 22.014], [7.208, 1.543, 23.545], [8.368, 4.651, 16.109], [4.862, 9.01, 17.302], [8.346, 10.247, 19.456], [4.778, 3.32, 19.222], [1.953, 8.542, 23.546], [4.582, 6.566, 18.464], [6.876, 6.794, 21.736], [1.63, 10.291, 21.729], [1.116, 3.479, 18.879], [6.934, 6.87, 17.187], [0.47, 8.548, 19.962], [9.646, 5.046, 23.491], [8.091, 3.438, 19.677], [9.648, 8.542, 23.486], [8.353, 6.792, 23.119], [4.348, 3.299, 21.54], [9.6, 6.795, 21.53], [7.206, 5.044, 23.548], [3.098, 3.29, 23.124], [8.354, 10.292, 23.116], [5.765, 1.543, 22.024], [9.603, 10.294, 21.53], [3.1, 10.29, 23.121], [8.315, 8.116, 19.425], [2.081, 9.82, 15.364], [3.284, 0.78, 18.104], [6.72, 6.796, 19.194], [3.099, 6.79, 23.124], [5.766, 8.544, 22.023], [4.893, 10.106, 19.138], [0.407, 5.05, 19.946], [9.485, 3.154, 18.372], [3.079, 7.014, 19.63], [9.926, 10.463, 18.388], [5.339, 9.829, 15.863], [5.423, 8.265, 14.907], [3.894, 1.321, 16.998], [0.897, 3.792, 16.95], [3.081, 8.942, 19.535], [9.767, 8.666, 14.45], [6.499, 2.5, 14.637], [8.399, 6.483, 16.286], [6.681, 10.368, 14.782], [2.858, 7.233, 16.093], [9.332, 2.007, 15.709], [1.211, 7.476, 16.796], [0.89, 0.81, 15.469], [9.997, 0.881, 15.371], [6.897, 8.66, 14.041], [9.366, 10.285, 14.828], [5.29, 5.166, 15.801], [9.715, 3.444, 16.622], [0.727, 8.185, 15.163]]}, "structure_after_r2SCAN": {"cell_angstrom": [10.5, 10.5, 29.0], "elements": "O Si O O Si Si O O O O O Si O Si O Si O O Si O O O O Si Si O Si O Si O Si O O O Si Si O O Si O O O Si O Si O Si Si Si O O O Si Si O O O Si O O O O O O O Si O O O O O O O O O Hf Hf O O O O O O O O Hf O O O O O O O Hf O O O O O O Hf Hf O O O O Hf O Hf Hf O O O Hf Hf O O O O Hf O O O Hf O Hf O O O Hf Hf Hf O Hf O Hf O Hf Hf Hf Hf O O Hf O Al O B O O Al O Al O O O Al O B Al O O Al O", "tags": "10000011001001100010110110111100101010111001000100110000111000100000101021221112222212211222121221111221111112211112122111212222222222111122111111111111111111111111", "positions_angstrom": [[8.356, 9.372, 9.902], [5.124, 1.172, 6.474], [5.323, 3.706, 8.812], [8.865, 1.651, 6.176], [7.66, 2.62, 6.695], [10.136, 1.412, 7.146], [8.031, 1.122, 12.698], [3.874, 0.312, 10.645], [8.237, 4.099, 6.443], [4.528, 6.225, 8.818], [10.293, 8.51, 12.49], [8.641, 9.618, 8.303], [7.549, 8.554, 5.452], [4.72, 1.372, 11.487], [3.674, 2.546, 11.859], [0.167, 6.698, 8.838], [8.772, 8.165, 7.601], [3.753, 8.69, 9.278], [2.883, 9.985, 9.686], [9.89, 0.076, 8.025], [10.161, 4.244, 10.45], [5.395, 0.834, 12.824], [0.75, 8.021, 8.041], [9.806, 7.11, 11.706], [1.039, 9.745, 12.147], [2.434, 0.303, 8.337], [7.402, 8.425, 10.859], [8.264, 7.106, 11.295], [2.522, 3.384, 11.119], [3.238, 4.438, 10.159], [5.025, 7.752, 8.862], [9.002, 6.321, 5.633], [5.975, 1.858, 10.552], [10.246, 2.674, 8.175], [9.443, 1.613, 12.145], [6.013, 2.256, 9.008], [0.173, 0.584, 12.392], [3.163, 4.462, 7.414], [10.452, 2.774, 9.777], [1.631, 4.171, 12.218], [6.983, 9.01, 12.287], [3.552, 1.296, 6.093], [1.809, 5.321, 7.112], [2.174, 9.563, 13.244], [9.44, 5.14, 6.661], [1.423, 5.681, 8.665], [2.34, 0.419, 6.727], [0.031, 4.339, 12.054], [8.935, 7.883, 5.993], [7.305, 10.165, 7.579], [1.575, 9.624, 10.619], [9.777, 3.097, 12.762], [4.047, 4.688, 8.806], [1.264, 8.144, 6.492], [5.156, 1.198, 8.111], [0.493, 4.634, 6.392], [6.155, 7.942, 9.982], [6.749, 1.106, 13.683], [9.417, 1.77, 10.518], [9.471, 5.82, 8.139], [0.996, 1.225, 6.322], [10.416, 8.448, 5.588], [10.104, 5.804, 12.609], [2.024, 6.709, 6.246], [6.22, 2.295, 5.983], [6.49, 9.203, 6.531], [7.465, 2.416, 8.299], [5.609, 8.139, 7.386], [0.133, 7.13, 10.356], [2.268, 9.375, 6.205], [1.501, 2.453, 10.223], [5.518, 10.246, 5.796], [4.343, 4.919, 23.194], [2.988, 4.134, 18.918], [6.828, 10.168, 21.427], [8.302, 3.168, 22.814], [9.908, 6.698, 18.992], [6.653, 3.322, 17.955], [1.494, 6.576, 18.145], [1.578, 3.165, 21.428], [4.345, 8.417, 23.191], [6.825, 3.169, 21.431], [9.55, 3.177, 21.226], [4.346, 1.418, 23.191], [1.516, 9.053, 17.078], [5.713, 4.919, 21.721], [4.303, 10.17, 21.234], [9.847, 6.809, 16.887], [4.534, 2.508, 16.88], [1.578, 6.665, 21.43], [1.903, 1.413, 23.241], [9.598, 1.42, 23.18], [6.528, 10.312, 17.595], [0.464, 4.916, 21.713], [0.979, 1.504, 19.47], [7.157, 8.42, 23.242], [1.902, 4.913, 23.243], [7.935, 1.384, 19.751], [5.783, 8.467, 19.649], [5.204, 1.366, 19.606], [1.1, 10.06, 18.73], [0.467, 8.414, 21.711], [4.299, 6.67, 21.236], [5.76, 4.841, 19.697], [8.27, 5.418, 19.113], [8.314, 7.64, 14.586], [6.372, 3.665, 15.996], [4.127, 0.439, 15.663], [4.703, 6.93, 16.222], [0.468, 1.414, 21.71], [7.158, 1.417, 23.241], [8.363, 4.583, 15.854], [4.534, 8.895, 17.14], [8.072, 10.104, 18.927], [4.737, 3.203, 18.962], [1.903, 8.416, 23.242], [4.549, 6.486, 18.217], [6.827, 6.668, 21.432], [1.58, 10.166, 21.425], [1.135, 3.4, 18.591], [6.898, 6.762, 16.951], [0.38, 8.4, 19.662], [9.596, 4.921, 23.187], [8.147, 3.284, 19.374], [9.598, 8.417, 23.182], [8.304, 6.666, 22.815], [4.298, 3.174, 21.236], [9.55, 6.669, 21.226], [7.156, 4.918, 23.244], [3.048, 3.164, 22.82], [8.304, 10.167, 22.812], [5.715, 1.418, 21.72], [9.554, 10.169, 21.226], [3.05, 10.164, 22.817], [8.256, 8.007, 19.092], [2.336, 9.559, 15.285], [3.194, 0.78, 17.849], [6.654, 6.672, 18.947], [3.05, 6.664, 22.82], [5.716, 8.419, 21.719], [4.598, 9.956, 18.921], [0.344, 4.911, 19.654], [9.504, 3.041, 18.047], [3.0, 6.789, 19.365], [9.751, 10.297, 18.05], [5.619, 9.839, 16.074], [5.535, 8.284, 14.921], [3.897, 1.296, 16.761], [0.917, 3.878, 16.708], [2.969, 8.763, 19.374], [9.808, 8.609, 14.359], [6.593, 2.463, 14.496], [8.359, 6.402, 16.031], [6.804, 10.335, 14.719], [2.845, 7.222, 15.791], [9.622, 1.957, 15.433], [1.174, 7.306, 16.537], [1.103, 0.565, 15.394], [10.231, 0.765, 15.232], [6.93, 8.673, 13.977], [9.482, 10.213, 14.76], [5.248, 5.116, 15.517], [9.771, 3.423, 16.318], [0.761, 8.029, 14.953]]}, "run_times": ["melt and quench of 2 cells with the learned potential PET-MAD, 64 runs (164 atoms): 2,180 to 7,327 s each on 4 vCPUs (AMD EPYC, Intel Xeon).", "r²SCAN relaxation, 128 runs (164 atoms): 112 to 1,046 s each on 16 vCPUs (AMD EPYC, Intel Xeon).", "HSE06 single point, 4 runs (164 atoms): 366 to 703 s each on 16 vCPUs (AMD EPYC)."]}